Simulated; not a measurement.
{"formula": "YNiZnGe2", "space_group": "I-4m2", "property": "orbital make-up of the electronic states", "method": {"name": "r²SCAN, with Löwdin's projections of the states", "program": "our DFT code", "known_error": "In our tests on 61 crystals, our DFT code and VASP agreed within 0.05 eV on a centre and 1 point on a share nine times in ten, but another choice of orbitals often changes a share by 10 to 60% of itself, and typically moves a centre by 0.1 eV, or by 0.3 for an early metal's d and 0.7 for a metal's p."}, "notes": ["Our DFT code projects the states on free atoms' orbitals, made orthogonal by Löwdin's method, and our own script averages over energy, so counts and shares are approximate.", "A shell's centre is the mean energy of the middle 80% of its filled states, over all its element's atoms, and its marks are the means around their 10% and 90% points. Its count includes its share of the bonds, so a formally empty shell has one too.", "In our tests against measurement (in arXiv:1505.05245 and arXiv:2007.11150), r²SCAN put the d states of Zn and Cd 1.6 to 3.2 eV too high.", "Energies are from the Fermi level, and states are counted down to −12 eV, or −17 for Y 4d, Zn 3d, Ge 4s and Ge 4p. A shell may have gaps between its marks, so its centre is a mean and needn't be a level. Weight in a distant band can pull a mark far out, and the centre too.", "Densities of states are of both spins, and are converged to about 5%, except beside narrow peaks and in dips. Those at the Fermi level are averaged over about 0.1 eV, so beside a steep edge they take in its tail.", "The rest of the states lies in shells that aren't named, such as most elements' outer s, or in no orbital, as between the atoms. Most metals' empty p shells aren't projected on, so their neighbours' counts and shares take in part of that weight.", "The d shell of Y is wide enough to take in part of the neighbours' states, so its weight in the filled states and at the Fermi level can be too high."], "structure": {"cell": {"a": 4.012, "c": 10.41}, "sites": [["Y", "2a", 0, 0, 0], ["Ni", "2c", 0, 0.5, 0.25], ["Zn", "2d", 0, 0.5, 0.75], ["Ge", "4e", 0, 0, 0.3814]], "relaxed_in": "r²SCAN", "starting_structure": "a calculated one from the Alexandria database"}, "values": {"filled_shells": {"Y 4d": {"electrons_per_atom": 2.3, "centre_eV": -2.92, "lower_mark_eV": -8.9, "upper_mark_eV": -0.5}, "Ni 3d": {"electrons_per_atom": 9.0, "centre_eV": -1.95, "lower_mark_eV": -3.3, "upper_mark_eV": -0.9}, "Zn 3d": {"electrons_per_atom": 9.9, "centre_eV": -8.14, "lower_mark_eV": -8.5, "upper_mark_eV": -7.7}, "Ge 4s": {"electrons_per_atom": 1.4, "centre_eV": -9.64, "lower_mark_eV": -11.6, "upper_mark_eV": -4.4}, "Ge 4p": {"electrons_per_atom": 3.3, "centre_eV": -3.8, "lower_mark_eV": -7.5, "upper_mark_eV": -1.2}}, "states_at_the_fermi_level_per_eV_per_atom": 0.22, "mean_states_per_eV_per_atom_in_ranges_from_the_fermi_level": {"−1.5 to 0 eV": 0.64, "−0.3 to 0 eV": 0.25, "0 to 0.3 eV": 0.2, "0 to 1.5 eV": 0.31}, "shares_at_the_fermi_level_percent": {"Y 4d": 32, "Ni 3d": 29, "Ge 4p": 29, "Ge 4s": 3, "Zn 3d": 1, "the rest": 8}, "states_at_the_fermi_level_per_eV_per_atom_of_its_element": {"Y 4d": 0.35, "Ni 3d": 0.31, "Zn 3d": 0.009, "Ge 4s": 0.014, "Ge 4p": 0.16}}, "ground_state": {"method": "r²SCAN", "program": "our DFT code", "energy_above_hull_meV_per_atom": 22, "magnetic_order": "none"}, "notes_on_the_results": {"notes": ["Within 1.5 eV of the Fermi level the density of states, per eV and atom and averaged over about 0.1 eV, is highest (1.46) at the lower end of that range. Within 1.5 eV of the Fermi level it is lowest (0.17) at +0.35 eV."]}, "run_times": {"this_property": ["Our DFT code, r²SCAN single point with density of states (5 atoms, 10×10×10 k-mesh, 18×18×18 k-mesh for the density of states): 72 s on 4 vCPUs (AMD EPYC)."]}}